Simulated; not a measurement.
{"formula": "WPt2Ge3", "space_group": "Pmc2_1", "property": "electric field gradients and quadrupole couplings", "method": {"name": "r²SCAN", "program": "dft", "known_error": "These runs use's own PAW data, which differ from the ground state's."}, "notes": ["The gradients are for atoms at rest. Vzz is the tensor's principal value of largest size. A coupling is the size of eQVzz/h, for the isotope's tabulated quadrupole moment Q (Stone, IAEA, INDC(NDS)-0833, 2021). A site's number counts its element's sites in the structure's order.", "Spin–orbit coupling is left out, which can move the gradients at and beside W and Pt. In our tests it moved some heavy elements' by next to nothing, and Bi's in Bi₂Se₃ by over half."], "caution": "Some of these results are doubtful; see the notes after them.", "structure": {"cell": {"a": 3.626, "b": 9.376, "c": 5.628}, "sites": [["W", "2a", 0, 0.1046, 0], ["Pt", "2a", 0, 0.2095, 0.4939], ["Pt", "2b", 0.5, 0.4646, 0.4989], ["Ge", "2a", 0, 0.3789, 0.8298], ["Ge", "2b", 0.5, 0.0637, 0.6772], ["Ge", "2b", 0.5, 0.2768, 0.1841]], "relaxed_in": "r²SCAN", "starting_structure": "a calculated one from the Alexandria database"}, "values": {"sites": {"W": {"Vzz_1e21_V_per_m2": -9.96, "asymmetry": 0.63}, "Pt1": {"Vzz_1e21_V_per_m2": -9.12, "asymmetry": 0.93, "Vzz_axis": "at 14° to its shortest bond (to Ge)"}, "Pt2": {"Vzz_1e21_V_per_m2": -5.65, "asymmetry": 0.95, "Vzz_axis": "at 36° to its shortest bond (to Ge)"}, "Ge1": {"Vzz_1e21_V_per_m2": -7.44, "asymmetry": 0.46, "isotope": "73Ge", "quadrupole_coupling_size_MHz": 35.3, "highest_NQR_line_MHz": 5.77}, "Ge2": {"Vzz_1e21_V_per_m2": 10.2, "asymmetry": 0.92, "isotope": "73Ge", "quadrupole_coupling_size_MHz": 48.4, "highest_NQR_line_MHz": 7.48}, "Ge3": {"Vzz_1e21_V_per_m2": 10.4, "asymmetry": 0.56, "isotope": "73Ge", "quadrupole_coupling_size_MHz": 49.2, "highest_NQR_line_MHz": 7.99}}}, "ground_state": {"method": "r²SCAN", "program": "dft", "energy_above_hull_meV_per_atom": 77, "magnetic_order": "none"}, "notes_on_the_results": {"notes": ["By Löwdin's projections in the DFT code, Pt1's d orbitals hold 8.95 electrons, and dxy + dx²−y² − (dxz + dyz)/2 − dz² is +0.04, with z along the axis of Vzz; Pt2's d orbitals hold 8.96 electrons, and dxy + dx²−y² − (dxz + dyz)/2 − dz² is +0.02, with z along the axis of Vzz. These counts move charge from anions to cations, so they compare only between sites with like neighbours, and to about 0.03 electron. A positive imbalance makes Vzz more positive, but uneven p orbitals, which aren't counted, often outweigh it.", "The gradient at Pt1 and Pt2 is what is left of large parts that cancel.", "At W, Ge1, Ge2 and Ge3, a coarser mesh of k-points may change the gradient by up to a quarter, or by 0.04 × 10²¹ V/m² where it is small.", "We haven't compared a gradient at W, Pt1 and Pt2 with measurement, so the known error doesn't cover it.", "Where the asymmetry is near 1, Vzz's sign and axis say little."]}, "run_times": {"this_property": ["r²SCAN single point with electric field gradients (12 atoms, 960 k-points): 3.5 min on 4 vCPUs (Intel Xeon).", "r²SCAN single point with electric field gradients on a coarser k-mesh as a check (12 atoms, 462 k-points): 50 s on 4 vCPUs (Intel Xeon).", "r²SCAN single point (12 atoms, 462 k-points): 1.9 min on 4 vCPUs (Intel Xeon).", "Together these used 25 vCPU-minutes."]}}